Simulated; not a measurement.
{"material": "amorphous SiO₂/largely crystalline HfO₂ with an oxide layer of 75% Zr and 25% Dy", "family": "dipole layers between amorphous silica and largely crystalline hafnia", "design": {"dopant": "Dy", "codopant": "Zr", "share": 75}, "added_cations_1e14_per_cm2": {"Dy": 1.81, "Zr": 5.44}, "method": "Learned potentials made this structure. NEP89 quenched the two films, and PET-MAD relaxed them, and then, with every mass set to 25 u, melted the middle of the stack at 5000 K, held it at 3200 K for 4.5 ps, cooled it to 1400 K in 9 ps and then to 100 K, and relaxed it. r²SCAN in our DFT code at 500 eV (PAW, Γ point, dipole correction) then relaxed it for up to 12 steps, towards 0.12 eV/Å. Atoms tagged 0 stayed where the potentials put them, and those tagged 2 moved as one body. The undoped stacks' and crystalline oxides' values were calculated beforehand in our DFT code, with the same PAW files. A threshold shift is the vacuum step of a blank, which is the same stack with a layer of HfO₂, less this stack's. The learned potential is poor for open 4f shells, so it melted Y in place of Dy, and only the DFT relaxation tells the two apart. There Dy is trivalent, with its 4f electrons held in the core, so their levels are left out of the gap.", "check_against_measurements": "This method missed its check: for six elements, differences between mean shifts were 0.32 V off, where 0.25 was allowed and predicting no change gives 0.44. That supports a large change's direction, and not its size. The other quantities are unchecked. Measured with Dy alone, in other stacks: about −0.25 V from a 1 nm cap, of which an unknown share reached the interface (Van Elshocht et al., Journal of Vacuum Science and Technology B 27, 209, 2009). No measured shift was compared for Zr.", "limits": "There is no silicon channel, gate metal or fixed charge, and the layer was put at the interface by hand. The potentials have no explicit long-range electrostatics. PET-MAD's energies favour large dipoles more than r²SCAN's do, so it probably exaggerates differences between layers. The slab's free faces can set its gap. The melt's height is fixed by an assumed volume for each oxide, which the added thickness mostly repeats.", "note": "This is one small glass. Its step scatters from glass to glass by 0.6 to 1.2 V, depending on the layer, so only the mean of many is a prediction. A state's shares are as our DFT code divides it among the atoms, and another division would give other shares.", "caution": "Some of these results are doubtful; see the notes after them.", "zero_of_the_shifts": "The blank only adds HfO₂ to HfO₂, which should shift nothing, yet its vacuum step lies 0.26 ± 0.05 V from that of the stack with no layer, for an unknown cause. So the zero of these shifts is unsure by about that much, and those from the blank were mostly more negative than the measured ones. This layer's mean shift is negative from the blank and positive from the stack with no layer, so the calculation doesn't show which way it moves a threshold.", "threshold_shift_of_all_cells_V": {"mean": -0.199, "standard_error": 0.063, "cells": 128, "mean_from_the_stack_with_no_layer": 0.065}, "r2SCAN": {"vacuum_step_hafnia_less_silica_eV": -1.595, "slab_gap_eV": 4.085, "highest_filled_state_shares": {"O": 0.95, "Si": 0.04, "Hf": 0.0, "Zr": 0.0, "Dy": 0.01}, "lowest_empty_state_shares": {"O": 0.39, "Si": 0.0, "Hf": 0.61, "Zr": 0.01, "Dy": 0.0}, "threshold_shift_V": 0.579, "largest_force_left_eV_per_angstrom": 0.053, "dopants": {"Dy": {"effective_coordination_number": 5.94, "oxygen_bond_angstrom": 2.323, "share_of_its_oxygens_on_Si": 0.5, "share_of_its_oxygens_on_Hf": 0.5}, "Zr": {"effective_coordination_number": 5.02, "oxygen_bond_angstrom": 2.09, "share_of_its_oxygens_on_Si": 0.46, "share_of_its_oxygens_on_Hf": 0.46}}, "Si_O_Si_bridges": 41, "oxygens_on_one_Si": 14, "O_O_bonds": 0}, "structure_from_the_learned_potentials": {"cell_angstrom": [10.5, 10.5, 29.0], "elements": "O Si O O O Si Si Si Si O O Si O O O O Si O O O O O O Si O Si O O O O O Si O O O O Si O O Si O O Si O Si Si O O O Si Si Si Si O Si Si O Si O O O Si Si O O O O O O O O O O Hf O O O Hf Hf Hf O O O Hf O O O O Hf Hf Hf Hf O Hf Hf O O O O O Hf Hf O O O Hf Hf Hf O O O O O O O Hf O O O O O O O Hf O O Hf Hf Hf O O Hf O O O O Hf O O O O O O Hf O O Zr O O O O O Dy Dy O Zr Zr O Zr O O O O O Zr Zr O", "tags": "10011101111111000001100011010111011110101011100001010001110100000111000122221112212121111111212211222121222122221112111221121212211122112211221211111111111111111111111", "positions_angstrom": [[6.078, 2.591, 12.559], [4.524, 10.298, 5.734], [1.972, 4.996, 6.28], [3.291, 10.491, 9.752], [1.765, 4.92, 10.439], [4.46, 5.114, 12.408], [3.104, 3.962, 6.85], [5.618, 7.682, 15.289], [6.917, 9.743, 10.288], [1.01, 8.426, 10.036], [1.948, 6.428, 19.621], [0.88, 9.43, 11.287], [2.984, 5.973, 12.523], [8.615, 1.869, 12.58], [4.598, 0.019, 7.372], [3.506, 0.895, 5.071], [0.924, 6.164, 6.745], [7.426, 4.479, 6.127], [9.435, 8.549, 8.444], [5.374, 6.409, 12.387], [8.286, 10.428, 9.651], [1.912, 10.171, 6.675], [0.801, 6.593, 8.314], [9.848, 1.529, 6.078], [6.621, 0.429, 11.351], [7.973, 6.808, 10.992], [3.828, 8.836, 5.51], [2.918, 1.32, 12.205], [4.62, 3.964, 6.183], [1.918, 4.386, 15.649], [4.242, 4.321, 10.96], [10.409, 7.548, 9.241], [3.237, 8.404, 8.028], [4.433, 4.195, 13.782], [7.428, 2.868, 10.306], [0.587, 6.612, 12.149], [2.488, 1.101, 10.65], [7.57, 10.186, 7.327], [8.502, 6.771, 12.567], [2.565, 8.672, 6.554], [10.029, 8.969, 12.102], [9.697, 3.078, 6.485], [7.258, 1.94, 11.673], [5.069, 3.429, 16.222], [0.875, 3.906, 14.461], [2.15, 1.126, 5.954], [9.974, 0.565, 7.391], [9.91, 5.659, 6.361], [6.497, 2.114, 6.714], [3.048, 4.072, 9.867], [7.138, 0.727, 6.144], [9.94, 7.51, 12.828], [8.919, 4.444, 6.833], [8.658, 4.427, 8.451], [4.135, 9.626, 8.657], [7.336, 4.235, 9.421], [5.56, 9.362, 9.426], [1.578, 5.398, 11.959], [6.092, 4.233, 8.329], [1.267, 4.162, 12.92], [2.488, 2.455, 6.85], [8.942, 10.105, 8.209], [6.124, 3.7, 6.786], [1.508, 7.546, 6.071], [8.492, 1.073, 5.299], [7.186, 5.51, 10.43], [7.287, 8.257, 10.827], [9.38, 6.735, 10.164], [3.309, 4.565, 8.315], [6.03, 0.002, 5.198], [0.724, 1.404, 5.221], [2.617, 2.505, 9.853], [3.498, 2.765, 22.111], [5.248, 3.882, 22.393], [0.001, 5.292, 21.911], [5.242, 5.253, 23.862], [9.818, 4.334, 14.648], [7.036, 0.415, 19.71], [6.808, 5.314, 19.81], [7.001, 1.299, 23.502], [6.999, 0.042, 21.92], [6.97, 1.667, 18.088], [1.747, 0.002, 23.874], [5.238, 2.719, 18.3], [6.996, 8.016, 22.103], [6.773, 4.115, 18.238], [1.688, 9.402, 20.307], [8.858, 5.018, 17.086], [1.456, 8.083, 18.717], [3.499, 0.194, 19.715], [8.663, 8.295, 18.503], [3.598, 10.036, 16.373], [3.486, 5.293, 21.911], [8.647, 3.104, 18.026], [8.752, 3.88, 22.396], [8.745, 5.255, 23.863], [1.7, 1.267, 19.315], [7.177, 6.939, 18.699], [8.754, 0.003, 23.872], [5.249, 0.003, 23.876], [5.246, 9.133, 22.403], [0.185, 5.117, 19.79], [3.495, 0.041, 21.919], [10.437, 9.559, 18.202], [0.001, 2.766, 22.113], [3.492, 6.544, 23.496], [1.749, 3.883, 22.399], [3.529, 5.19, 19.661], [0.0, 0.043, 21.915], [10.494, 8.017, 22.106], [5.252, 2.446, 23.922], [1.741, 7.696, 23.926], [0.127, 3.641, 18.456], [8.709, 4.413, 20.15], [6.942, 9.432, 18.389], [3.5, 1.296, 23.502], [5.19, 3.971, 20.179], [8.925, 1.533, 19.619], [2.557, 9.209, 14.75], [1.751, 2.445, 23.929], [5.246, 7.693, 23.924], [1.673, 0.247, 16.468], [3.332, 3.793, 18.087], [6.993, 6.546, 23.492], [7.251, 1.901, 14.985], [6.991, 5.292, 21.907], [5.314, 7.984, 18.671], [8.746, 9.134, 22.399], [0.0, 1.294, 23.503], [10.209, 7.509, 14.421], [10.103, 7.008, 19.148], [10.496, 0.328, 19.857], [7.002, 2.767, 22.108], [8.742, 7.696, 23.923], [5.106, 6.541, 20.106], [1.838, 4.082, 20.372], [1.744, 9.134, 22.399], [3.494, 8.016, 22.112], [5.179, 1.371, 19.928], [5.532, 8.77, 14.118], [1.745, 5.254, 23.873], [8.75, 2.446, 23.929], [8.772, 9.463, 20.26], [10.494, 6.548, 23.496], [10.371, 0.013, 14.435], [5.166, 9.337, 20.236], [5.41, 2.408, 14.402], [3.372, 9.086, 18.376], [4.293, 6.694, 15.054], [9.607, 2.074, 16.604], [5.176, 8.563, 16.628], [1.547, 7.786, 16.788], [3.865, 7.982, 13.067], [1.549, 2.383, 17.334], [0.963, 2.274, 14.55], [0.354, 9.078, 15.88], [2.04, 0.519, 13.852], [6.912, 6.726, 15.464], [8.809, 6.138, 15.586], [9.14, 8.012, 16.574], [0.94, 0.483, 10.765], [2.121, 9.312, 12.323], [3.956, 1.065, 17.722], [3.891, 0.994, 14.855], [3.838, 5.028, 16.157], [9.2, 1.785, 14.547], [4.184, 6.203, 17.813]]}, "structure_after_r2SCAN": {"cell_angstrom": [10.5, 10.5, 29.0], "elements": "O Si O O O Si Si Si Si O O Si O O O O Si O O O O O O Si O Si O O O O O Si O O O O Si O O Si O O Si O Si Si O O O Si Si Si Si O Si Si O Si O O O Si Si O O O O O O O O O O Hf O O O Hf Hf Hf O O O Hf O O O O Hf Hf Hf Hf O Hf Hf O O O O O Hf Hf O O O Hf Hf Hf O O O O O O O Hf O O O O O O O Hf O O Hf Hf Hf O O Hf O O O O Hf O O O O O O Hf O O Zr O O O O O Dy Dy O Zr Zr O Zr O O O O O Zr Zr O", "tags": "10011101111111000001100011010111011110101011100001010001110100000111000122221112212121111111212211222121222122221112111221121212211122112211221211111111111111111111111", "positions_angstrom": [[6.065, 2.633, 12.477], [4.524, 10.298, 5.734], [1.972, 4.996, 6.28], [3.281, 10.489, 9.745], [1.72, 4.92, 10.378], [4.416, 5.123, 12.352], [3.104, 3.962, 6.85], [5.554, 7.674, 15.154], [6.91, 9.734, 10.276], [1.0, 8.402, 10.023], [1.868, 6.409, 19.44], [0.812, 9.447, 11.228], [2.933, 5.958, 12.476], [8.604, 1.867, 12.502], [4.598, 0.019, 7.372], [3.506, 0.895, 5.071], [0.924, 6.164, 6.745], [7.426, 4.479, 6.127], [9.435, 8.549, 8.444], [5.319, 6.421, 12.298], [8.286, 10.42, 9.652], [1.912, 10.171, 6.675], [0.801, 6.593, 8.314], [9.848, 1.529, 6.078], [6.595, 0.422, 11.333], [7.939, 6.789, 10.963], [3.828, 8.836, 5.51], [2.823, 1.344, 12.152], [4.62, 3.964, 6.183], [1.861, 4.447, 15.527], [4.19, 4.294, 10.935], [10.391, 7.533, 9.232], [3.237, 8.404, 8.028], [4.406, 4.221, 13.736], [7.43, 2.83, 10.24], [0.552, 6.606, 12.098], [2.429, 1.1, 10.593], [7.57, 10.186, 7.327], [8.468, 6.748, 12.539], [2.565, 8.672, 6.554], [9.956, 8.962, 12.019], [9.697, 3.078, 6.485], [7.237, 1.936, 11.616], [5.015, 3.415, 16.109], [0.826, 3.908, 14.372], [2.15, 1.126, 5.954], [9.974, 0.565, 7.391], [9.91, 5.659, 6.361], [6.497, 2.114, 6.714], [3.003, 4.057, 9.84], [7.138, 0.727, 6.144], [9.901, 7.511, 12.756], [8.919, 4.444, 6.833], [8.658, 4.427, 8.451], [4.135, 9.626, 8.657], [7.336, 4.218, 9.404], [5.552, 9.348, 9.423], [1.533, 5.387, 11.896], [6.092, 4.233, 8.329], [1.205, 4.132, 12.824], [2.488, 2.455, 6.85], [8.942, 10.105, 8.209], [6.124, 3.7, 6.786], [1.508, 7.546, 6.071], [8.492, 1.073, 5.299], [7.169, 5.474, 10.43], [7.272, 8.246, 10.811], [9.348, 6.717, 10.136], [3.309, 4.565, 8.315], [6.03, 0.002, 5.198], [0.724, 1.404, 5.221], [2.559, 2.498, 9.795], [3.41, 2.766, 21.955], [5.161, 3.882, 22.236], [-0.086, 5.292, 21.754], [5.154, 5.253, 23.705], [9.759, 4.296, 14.546], [6.963, 0.412, 19.57], [6.728, 5.303, 19.652], [6.913, 1.299, 23.346], [6.911, 0.043, 21.764], [6.9, 1.664, 17.966], [1.66, 0.003, 23.718], [5.162, 2.711, 18.17], [6.908, 8.017, 21.947], [6.694, 4.114, 18.088], [1.6, 9.397, 20.151], [8.782, 5.029, 16.947], [1.374, 8.073, 18.57], [3.42, 0.186, 19.561], [8.578, 8.289, 18.355], [3.567, 10.018, 16.248], [3.399, 5.293, 21.755], [8.578, 3.103, 17.899], [8.664, 3.881, 22.239], [8.657, 5.256, 23.706], [1.615, 1.255, 19.161], [7.106, 6.938, 18.577], [8.666, 0.004, 23.716], [5.161, 0.004, 23.719], [5.158, 9.134, 22.246], [0.108, 5.121, 19.631], [3.408, 0.042, 21.762], [10.353, 9.558, 18.033], [-0.087, 2.766, 21.957], [3.404, 6.544, 23.34], [1.661, 3.884, 22.243], [3.445, 5.177, 19.506], [-0.088, 0.044, 21.758], [10.407, 8.018, 21.95], [5.164, 2.446, 23.766], [1.653, 7.697, 23.77], [0.058, 3.644, 18.303], [8.626, 4.408, 19.996], [6.862, 9.436, 18.255], [3.412, 1.297, 23.346], [5.108, 3.961, 20.029], [8.855, 1.536, 19.487], [2.557, 9.198, 14.652], [1.664, 2.446, 23.773], [5.159, 7.694, 23.768], [1.634, 0.229, 16.326], [3.26, 3.783, 17.938], [6.906, 6.547, 23.335], [7.213, 1.91, 14.898], [6.904, 5.292, 21.75], [5.24, 7.967, 18.541], [8.659, 9.134, 22.242], [-0.087, 1.295, 23.346], [10.179, 7.52, 14.342], [10.022, 7.017, 19.008], [10.417, 0.321, 19.7], [6.915, 2.767, 21.952], [8.654, 7.696, 23.767], [5.024, 6.528, 19.964], [1.754, 4.081, 20.219], [1.657, 9.134, 22.243], [3.406, 8.017, 21.956], [5.101, 1.358, 19.797], [5.479, 8.771, 13.994], [1.658, 5.254, 23.717], [8.662, 2.447, 23.773], [8.699, 9.464, 20.108], [10.407, 6.548, 23.34], [10.33, 0.028, 14.325], [5.072, 9.326, 20.092], [5.375, 2.4, 14.312], [3.296, 9.073, 18.223], [4.211, 6.722, 14.923], [9.55, 2.036, 16.518], [5.142, 8.55, 16.501], [1.43, 7.767, 16.652], [3.78, 7.995, 12.972], [1.495, 2.377, 17.193], [0.947, 2.286, 14.534], [0.253, 9.088, 15.783], [1.993, 0.515, 13.797], [6.816, 6.68, 15.337], [8.732, 6.137, 15.442], [9.011, 8.021, 16.425], [0.881, 0.478, 10.657], [2.031, 9.349, 12.281], [3.872, 1.063, 17.602], [3.869, 0.99, 14.758], [3.79, 5.028, 16.007], [9.162, 1.799, 14.458], [4.124, 6.194, 17.669]]}, "notes_on_the_results": {"known_limit": "Where our DFT code holds a lanthanide's 4f shell in the core, it uses pslibrary's PAW files with an added f projector. That projector was set by agreement with VASP, so a repeat in VASP isn't wholly independent. "}, "run_times": ["melt and quench of 2 cells with the learned potential PET-MAD, 64 runs (167 atoms): 2,020 to 5,222 s each on 4 vCPUs (AMD EPYC, Intel Xeon).", "r²SCAN relaxation in our DFT code, 128 runs (167 atoms): 122 to 805 s each on 16 vCPUs (AMD EPYC, Intel Xeon).", "HSE06 single point in our DFT code, 4 runs (167 atoms): 458 to 646 s each on 16 vCPUs (AMD EPYC)."]}